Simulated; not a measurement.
{"formula": "Fe2.5V2.5SiB2", "space_group": "I4/mcm", "property": "random alloy", "of": {"alloy": "(Fe1-xVx)5SiB2", "x": 0.5}, "method": {"name": "r²SCAN on a special quasirandom cell of 64 atoms, at 0 K and without the entropy of mixing", "program": "The DFT code, and icet 4.0 for the arrangement", "known_error": "We have no test on such alloys, and in our tests on eight alloys of two metals, the mixing energy missed the measured or fitted one by 17 meV per atom on average, and by 48 in Cu–Au."}, "notes": ["In our tests on metals, r²SCAN made strong magnets' moments 14% too large on average, and gave moments to many that have no magnetic order, which can also shift a mixing energy.", "Fe is spread evenly over 2 kinds of site, though real atoms may prefer one.", "r²SCAN puts the magnetic metals Cr, Fe and Co too low in energy beside many of their compounds, so one that has been made can seem unstable, most of all where that element is among its competing phases. In our tests, the formation energies of CoSb, Co₂P, Zr₂Co, HfCo₂, FeGe, FeSi and Cr₃Si lay about 0.1 to 0.2 eV per atom above measured ones, but those of Pt's alloys with Cr or Fe (CrPt₃, FePt, FePt₃ and Fe₃Pt) lay about as far below."], "structure": {"cell": {"a": 5.654, "c": 10.525}, "sites": [[{"Fe": 0.5, "V": 0.5}, "4c", 0, 0, 0], [{"Fe": 0.5, "V": 0.5}, "16l", 0.1687, 0.6687, 0.1376], ["Si", "4a", 0, 0, 0.25], ["B", "8h", 0.3845, 0.8845, 0]], "relaxed_in": "r²SCAN", "starting_structure": "one between the relaxed Fe5SiB2 and V5SiB2, both begun in the structure of Fe5SiB2, which is a calculated one from the Materials Project"}, "values": {"mixing_energy_meV_per_atom": 48.5, "interaction_parameter_eV_per_shared_site": 0.31, "formation_energy_eV_per_atom": -0.463, "net_spin_moment_μB_per_atom": 0.73, "mean_sizes_of_spin_moments_in_atomic_spheres_μB": {"Fe": 2.34, "V": 0.11}, "density_g_per_cm3": 6.25, "volume_Å3_per_atom": 10.51, "volume_above_vegards_law_percent": 0.5}, "ground_state": {"method": "r²SCAN", "program": "dft", "energy_above_hull_meV_per_atom": 141}, "notes_on_the_results": {"notes": ["Among measured and predicted phases the hull is of VB (Cmcm), Fe3Si (Pm-3n) and Fe2VSi (Fm-3m), and lies 93 meV per atom below the end members in this structure, from which the mixing energy is taken.", "The mixing energy takes the end members on the cell's own k-points, and would be 48.4 meV per atom with them on their usual meshes. In our tests on small cells of metals, the k-points left errors of up to 4 meV per atom in the mixing energy.", "The cell's spins were started in the ferromagnetic order that was found for Fe5SiB2. No other start was tried, so a lower state may exist, and a real alloy's spins may be disordered. The mixing energy is taken from each end member's own lowest state, which for V5SiB2 has no moments.", "The structure is the supercell's average, in Fe5SiB2's symmetry, and the atoms lie up to 0.08 Å from its sites. A learned potential took the relaxation's first steps, and DFT finished it.", "The formation energy is relative to ferromagnetic bcc Fe, bcc V, diamond Si and α-rhombohedral B.", "The Fe₃Si on the hull lies 15 meV per atom below a measured form, which is in space group Fm-3m (COD 9015475)."]}, "run_times": {"this_property": ["r²SCAN single point, 23 runs: from 7 s (16 atoms, 288 k-points, light settings) to 2.1 min (32 atoms, 300 k-points, spin-polarised) on 4 vCPUs, summing to 17 min.", "r²SCAN relaxation, 2 runs (spin-polarised): 45 s (16 atoms, 245 k-points, 7 steps) and 2.0 min (32 atoms, 128 k-points, 5 steps) on 4 vCPUs (Intel Xeon).", "r²SCAN relaxation (16 atoms, 245 k-points, spin-polarised, 6 steps): 5 s on one H100 GPU.", "r²SCAN single point with band energies (16 atoms, 600 k-points, bands at 153 k-points, spin-polarised): 62 s on 4 vCPUs (AMD EPYC 9R45).", "The learned potential PET-OMat, first guess at the structure, which DFT may not use (16 atoms): 14 s on 4 vCPUs (AMD EPYC).", "r²SCAN single point, 8 runs (16 atoms): from 10 s (245 k-points, spin-polarised, light settings) to 23 s (75 k-points, spin-polarised) on 4 vCPUs, summing to 2.1 min.", "r²SCAN single point, 8 runs: from 10 s (32 atoms, 128 k-points, spin-polarised, light settings) to 15 min (64 atoms, 175 k-points, spin-polarised) on 16 vCPUs, summing to 18 min.", "r²SCAN relaxation, 2 runs: 6 s (16 atoms, 245 k-points, 5 steps) and 11 min (64 atoms, 80 k-points, spin-polarised, 6 steps) on 16 vCPUs (Intel Xeon).", "r²SCAN relaxation, 2 runs (16 atoms): 6 s (5×5×5 k-mesh, 3 steps) and 19 s (75 k-points, 6 steps) on 4 vCPUs.", "r²SCAN single point with band energies (16 atoms, 245 k-points, bands at 114 k-points): 11 s on 16 vCPUs (AMD EPYC).", "The learned potential PET-OMat, relaxations of the shaken end members, with the choice of their supercell (64 atoms): 20 s on 4 vCPUs (AMD EPYC).", "icet and the learned potential PET-OMat, search for a special quasirandom structure, and its relaxation to start DFT from (64 atoms): 26 s on 4 vCPUs (AMD EPYC).", "Together these used 9.6 vCPU-hours and 5 s of an H100.", "Its runs, timed or not, include those on its pure end members."]}}